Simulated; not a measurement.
{"formula": "Ni3InN", "space_group": "Pm-3m", "property": "surface energy and work function", "of": {"face": "(1 1 1)", "termination": "half a plane of N, with Ni3In at 1.11 Å beneath it as cut"}, "method": {"name": "r²SCAN on a slab", "program": "dft", "known_error": "In our r²SCAN tests, work functions were 0.2 eV too low on average and up to 0.7 (37 faces of 16 crystals), and five elements' mean surface energies within 21% of measurement; compounds' are untested."}, "notes": ["The slab has no spin, so any moment that Ni would take up at the face is left out.", "The surface stress is rough: in our test on one face of a metal, it went from 0.8 to 1.9 N/m with the mesh and the thickness.", "The cut leaves half of one plane on each side, and a face that ends in a whole plane can have very different values.", "The cut breaks 23.5 Ni–In (2.71 Å), 23.5 Ni–Ni (2.71 Å) and 11.8 Ni–N (1.92 Å) bonds per nm², for the two new faces together.", "The slab is bare and stoichiometric. A learned potential (PET-OMat) chose its cut and starting positions, from which r²SCAN relaxed it. A reconstruction may have been missed, and no other thickness was tried."], "values": {"surface_energy_J_per_m2": 1.47, "work_function_eV": 4.85, "tensile_surface_stress_averaged_over_directions_N_per_m": 2.5, "outer_atoms_move_out_from_slab_middle_A": {"N": -0.35}}, "structure": {"cell": {"a": 3.837}, "sites": [["Ni", "3c", 0, 0.5, 0.5], ["In", "1a", 0, 0, 0], ["N", "1b", 0.5, 0.5, 0.5]], "relaxed_in": "r²SCAN", "starting_structure": "a calculated one from the Materials Project", "slab": {"atoms": 60, "thickness_A": 13.3, "surface_cell": {"a": 5.43, "b": 9.4, "gamma": 90.0}}}, "ground_state": {"method": "r²SCAN", "program": "dft", "energy_above_hull_meV_per_atom": 0, "magnetic_order": "none"}, "notes_on_the_results": {"notes": ["Another cut of this face gives 1.53 J/m², as the mean of its two sides."]}, "run_times": {"this_property": ["The learned potential PET-OMat, first guess at the structure, which DFT may not use (5 atoms): 9 s on 4 vCPUs (AMD EPYC).", "The learned potential PET-OMat, screening and relaxations of candidate slabs, 3 runs (at most 112 atoms): from 39 s (1 face) to 2.6 min (7 faces) on 16 vCPUs (AMD EPYC), summing to 4.3 min.", "r²SCAN relaxation in a fixed cell (20 atoms, 100 k-points, cell with vacuum, 5 steps): 47 s on 4 vCPUs (Intel Xeon 6975P-C).", "r²SCAN relaxation in a fixed cell, 3 runs (cell with vacuum, 6 steps): from 23 s (30 atoms, 49 k-points) to 82 s (60 atoms, 35 k-points) on 16 vCPUs (AMD EPYC), summing to 2.8 min.", "r²SCAN single point, 5 runs: from 9 s (5 atoms, 3,825 k-points) to 3.8 min (60 atoms, 60 k-points, cell with vacuum) on 4 vCPUs, summing to 6.2 min.", "r²SCAN single point, 3 runs: from 20 s (10 atoms, 1,920 k-points) to 2.1 min (60 atoms, 80 k-points, cell with vacuum) on 16 vCPUs (AMD EPYC), summing to 2.8 min.", "Together these used 3.1 vCPU-hours.", "These runs were for 4 cuts of its faces together."]}}